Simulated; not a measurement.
{"formula": "Rb2CrI4", "space_group": "I4/mmm", "property": "magnetic ground state among collinear orders", "method": {"name": "r²SCAN+U+rVV10 (U = 1 eV on Cr)", "program": "dft", "known_error": "On oxides and halides with a U in our tests, it told rightly whether a magnet has a net moment or is an antiferromagnet in 158 of 184, missed measured ordered moments by 0.3 μB on average, and gave an order to 10 of 11 that really have none. Its competing phases and elements may have used any of our builds. Put on one zero, their energies agreed within 0.13 meV per atom in nine of ten, but about one magnetic run in fifty ended in another state."}, "notes": ["The moments are spins alone, and a site's is that within a sphere whose radius is about 0.4 of its atom's shortest bond.", "A label such as I1 counts that element's sites, in the structure's order.", "The values with spin–orbit coupling rest on a further run, with no atom moved and the spins started along c. All the others leave it out.", "The polarisation is averaged over about 0.1 eV."], "caution": "Some of these results are doubtful; see the notes after them.", "structure": {"cell": {"a": 5.714, "c": 17.737}, "sites": [["Rb", "4e", 0, 0, 0.3628], ["Cr", "2a", 0, 0, 0], ["I", "4c", 0, 0.5, 0], ["I", "4e", 0, 0, 0.1594]], "relaxed_in": "r²SCAN+U+rVV10 (U = 1 eV on Cr)", "starting_structure": "a calculated one from the Alexandria database"}, "values": {"magnetic_order": "ferromagnetic", "kind_of_order_is_decided_in_this_method": false, "net_moment_μB_per_formula_unit": 4.0, "magnetisation_T": 0.16, "site_moments_μB": {"Cr": 3.83, "I1": -0.03, "I2": -0.04}, "spin_polarisation_at_fermi_level_percent": 100, "whole_band_gap_of_the_insulating_spin_eV": 4.07, "with_spin_orbit": {"sizes_of_spin_moments_μB": {"Cr": 3.83}, "net_spin_moment_μB_per_formula_unit": 4.01}, "without_it_on_the_same_k_points": {"sizes_of_spin_moments_μB": {"Cr": 3.82}, "net_spin_moment_μB_per_formula_unit": 4.0}, "list_of_orders": [{"order": "parallel spins", "energy_meV_per_magnetic_atom": 0}, {"order": "spins opposed in none of the Cr–Cr pairs at 5.72 Å and all at 9.74 Å", "energy_meV_per_magnetic_atom": 0.4}, {"order": "spins opposed in 1/4 of the Cr–Cr pairs at 5.72 Å and 1/4 at 9.74 Å", "energy_meV_per_magnetic_atom": 45}, {"order": "spins opposed in half of the Cr–Cr pairs at 5.72 Å and half at 9.74 Å", "energy_meV_per_magnetic_atom": 138}, {"order": "spins opposed in all of the Cr–Cr pairs at 5.72 Å and half at 9.74 Å", "energy_meV_per_magnetic_atom": 186}]}, "ground_state": {"method": "r²SCAN+U+rVV10", "program": "dft", "energy_above_hull_meV_per_atom": 26}, "notes_on_the_results": {"notes": ["By their coarse meshes of k-points, the list's energies can be several meV off.", "The magnetic order is undecided, since the lowest states are too close to rank with confidence. One of them has opposed spins and no net moment, and the values are for another. The pairs that I bridges at over 140° are Cr–I–Cr at 5.71 Å (180°).", "This is the lowest state found from five collinear starts. The list's distances and energies, per Cr, are from rougher runs with fewer k-points, on the structure relaxed from parallel spins. With the full k-points, and relaxed only where that promised a gain, the best other state lies 0.1 meV per Cr higher.", "The Cr ions lie on a symmetry axis and, by a rough count from the net moment, may have their d level partly filled, and no run started from a Jahn–Teller distortion that alternates from ion to ion. So r²SCAN+U+rVV10 could have missed a gap that needs such a distortion, or an order of the orbitals or charges.", "The electrons with a U may settle in several states, and this is the lowest that a search found in this cell.", "It is a half-metal, with its gap in the minority spin.", "The crystal comes out as a metal with its U, which suits insulators: a U favours moments, and an order of charges or orbitals that would open a gap can be missed."]}}